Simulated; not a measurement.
{"material": "amorphous SiO₂/largely crystalline HfO₂ with an oxide layer of 75% In and 25% Ti", "family": "dipole layers between amorphous silica and largely crystalline hafnia", "design": {"dopant": "In", "codopant": "Ti", "share": 25}, "added_cations_1e14_per_cm2": {"In": 5.44, "Ti": 1.81}, "method": "Learned potentials made this structure. NEP89 quenched the two films, and PET-MAD relaxed them, and then, with every mass set to 25 u, melted the middle of the stack at 5000 K, held it at 3200 K for 4.5 ps, cooled it to 1400 K in 9 ps and then to 100 K, and relaxed it. r²SCAN at 500 eV (PAW, Γ point, dipole correction) then relaxed it for up to 12 steps, towards 0.12 eV/Å. Atoms tagged 0 stayed where the potentials put them, and those tagged 2 moved as one body. The undoped stacks' and crystalline oxides' values were calculated beforehand in the DFT code, with the same PAW files. A threshold shift is the vacuum step of a blank, which is the same stack with a layer of HfO₂, less this stack's.", "check_against_measurements": "This method missed its check: for six elements, differences between mean shifts were 0.32 V off, where 0.25 was allowed and predicting no change gives 0.44. That supports a large change's direction, and not its size. The other quantities are unchecked. No measured shift was compared for In. Measured with Ti alone, in other stacks: about +0.25 V for 1 nm of its oxide (Maeng et al., Applied Physics Letters 96, 082905, 2010).", "limits": "There is no silicon channel, gate metal or fixed charge, and the layer was put at the interface by hand. The potentials have no explicit long-range electrostatics. PET-MAD's energies favour large dipoles more than r²SCAN's do, so it probably exaggerates differences between layers. The slab's free faces can set its gap. The melt's height is fixed by an assumed volume for each oxide, which the added thickness mostly repeats.", "note": "This is one small glass. Its step scatters from glass to glass by 0.6 to 1.2 V, depending on the layer, so only the mean of many is a prediction. A state's shares are as the DFT code divides it among the atoms, and another division would give other shares.", "zero_of_the_shifts": "The blank only adds HfO₂ to HfO₂, which should shift nothing, yet its vacuum step lies 0.26 ± 0.05 V from that of the stack with no layer, for an unknown cause. So the zero of these shifts is unsure by about that much, and those from the blank were mostly more negative than the measured ones. This layer's mean shift is negative from the blank and positive from the stack with no layer, so the calculation doesn't show which way it moves a threshold.", "threshold_shift_of_all_cells_V": {"mean": -0.043, "standard_error": 0.065, "cells": 127, "mean_from_the_stack_with_no_layer": 0.22}, "r2SCAN": {"vacuum_step_hafnia_less_silica_eV": -0.486, "slab_gap_eV": 2.805, "highest_filled_state_shares": {"O": 0.92, "Si": 0.0, "Hf": 0.05, "In": 0.0, "Ti": 0.02}, "lowest_empty_state_shares": {"O": 0.48, "Si": 0.04, "Hf": 0.03, "In": 0.28, "Ti": 0.17}, "threshold_shift_V": -1.133, "largest_force_left_eV_per_angstrom": 0.108, "dopants": {"In": {"effective_coordination_number": 4.36, "oxygen_bond_angstrom": 2.116, "share_of_its_oxygens_on_Si": 0.48, "share_of_its_oxygens_on_Hf": 0.68}, "Ti": {"effective_coordination_number": 4.2, "oxygen_bond_angstrom": 1.9, "share_of_its_oxygens_on_Si": 0.3, "share_of_its_oxygens_on_Hf": 0.5}}, "Si_O_Si_bridges": 38, "oxygens_on_one_Si": 21, "O_O_bonds": 0}, "structure_from_the_learned_potentials": {"cell_angstrom": [10.5, 10.5, 29.0], "elements": "O O O O O O Si Si O Si Si O Si Si O O O Si O O O O O Si O Si O O O O O O Si O O Si Si Si O Si O O O O Si O O O Si O O Si Si Si O Si O O O Si O Si O O O Si O O O Si O O O Hf O Hf O O Hf O O O O O Hf Hf O O O O O O Hf O Hf O O O O Hf O O O O O O Hf Hf Hf Hf O O Hf O O O Hf Hf O O O Hf O O O Hf Hf Hf O Hf O O O Hf Hf O O Hf O O O O O Hf In In In O O O O In Ti O In O O O O O In O O Ti O", "tags": "010010110101110000001111100001100101110110010101000011100010001111111111211221122212122212112112111122211112121122222122212122222121121112112111111111111111111111111", "positions_angstrom": [[6.141, 8.973, 7.412], [9.889, 0.378, 13.838], [9.391, 1.949, 9.172], [10.166, 5.298, 6.366], [0.782, 7.73, 10.05], [6.963, 2.756, 8.525], [8.338, 3.198, 9.296], [7.346, 6.738, 17.601], [1.742, 6.793, 5.594], [4.738, 8.452, 10.316], [8.683, 5.002, 6.972], [5.827, 3.483, 12.529], [7.053, 4.31, 11.838], [10.381, 10.445, 12.34], [5.403, 3.307, 6.567], [3.148, 7.397, 7.771], [1.824, 9.548, 8.095], [3.17, 6.574, 6.366], [3.683, 3.306, 8.545], [4.172, 9.455, 9.162], [4.103, 6.874, 10.442], [7.63, 1.596, 13.617], [10.207, 6.278, 12.238], [3.256, 3.317, 10.124], [6.143, 7.754, 9.773], [0.199, 6.823, 6.117], [8.494, 9.266, 6.688], [4.538, 7.1, 5.638], [6.724, 8.22, 5.117], [4.181, 2.114, 10.795], [10.014, 2.818, 12.922], [7.877, 6.436, 6.751], [0.592, 8.653, 8.682], [1.704, 3.079, 10.412], [10.077, 9.801, 9.166], [9.059, 0.42, 9.652], [0.662, 7.508, 11.673], [4.732, 2.322, 12.303], [7.638, 0.006, 8.926], [9.18, 5.974, 13.493], [1.352, 0.612, 12.046], [3.407, 5.007, 6.618], [8.854, 4.558, 8.546], [1.12, 7.208, 15.279], [5.357, 8.448, 6.055], [7.938, 5.007, 13.011], [4.016, 9.436, 6.397], [9.206, 0.362, 11.274], [8.147, 7.855, 5.906], [7.968, 3.675, 6.287], [6.979, 1.038, 6.579], [7.304, 10.127, 7.4], [0.475, 0.472, 16.992], [5.524, 6.218, 9.817], [5.383, 0.861, 12.616], [4.506, 4.257, 7.534], [0.11, 7.644, 7.518], [5.345, 5.358, 8.447], [4.517, 9.092, 11.74], [3.329, 9.028, 7.846], [9.567, 7.525, 5.138], [6.842, 2.643, 6.915], [7.984, 3.42, 10.861], [9.442, 0.558, 17.461], [0.052, 8.84, 12.364], [6.375, 0.614, 13.93], [3.674, 4.563, 11.123], [0.66, 9.492, 16.264], [6.404, 5.434, 10.891], [9.2, 1.882, 13.952], [8.527, 7.384, 14.019], [8.099, 8.019, 16.873], [10.35, 3.551, 23.881], [1.75, 5.282, 15.585], [0.224, 7.56, 19.298], [10.348, 10.241, 22.356], [5.098, 9.123, 22.068], [9.8, 2.401, 19.656], [4.917, 6.804, 19.793], [5.097, 6.401, 21.869], [5.099, 3.871, 22.059], [6.846, 3.552, 23.878], [6.63, 4.96, 20.252], [8.598, 9.126, 22.063], [3.229, 1.659, 15.527], [6.848, 4.99, 22.349], [10.35, 6.357, 23.821], [10.346, 1.108, 23.833], [2.947, 10.125, 14.619], [1.597, 9.121, 22.064], [10.257, 4.968, 20.204], [5.067, 3.731, 18.071], [1.597, 7.649, 23.453], [7.536, 7.262, 19.196], [8.234, 4.21, 16.033], [8.599, 3.876, 22.067], [8.359, 5.393, 17.761], [2.177, 4.861, 13.491], [8.013, 2.984, 17.703], [4.92, 9.741, 17.703], [5.106, 1.15, 21.872], [8.598, 6.403, 21.866], [3.345, 8.797, 23.883], [7.646, 9.875, 20.041], [3.106, 10.232, 20.311], [2.866, 9.021, 17.638], [4.939, 5.006, 16.47], [1.598, 2.402, 23.458], [8.901, 8.297, 20.119], [5.097, 7.65, 23.456], [6.919, 2.461, 19.859], [1.352, 5.232, 17.579], [10.35, 4.988, 22.35], [3.348, 6.354, 23.825], [1.602, 6.398, 21.867], [10.346, 8.798, 23.88], [3.348, 10.235, 22.355], [2.717, 8.452, 15.794], [6.847, 6.358, 23.824], [6.848, 8.799, 23.882], [8.599, 1.156, 21.872], [1.786, 9.174, 19.449], [1.6, 3.869, 22.063], [6.627, 0.371, 17.855], [3.349, 3.548, 23.88], [3.349, 4.987, 22.35], [8.597, 7.653, 23.451], [5.1, 2.404, 23.454], [3.35, 1.106, 23.824], [8.27, 1.0, 19.083], [1.594, 1.149, 21.875], [5.181, 8.651, 19.267], [1.301, 1.538, 16.05], [6.848, 10.241, 22.357], [8.362, 4.015, 19.489], [10.354, 9.883, 20.264], [2.888, 7.347, 19.629], [8.598, 2.403, 23.458], [6.314, 3.714, 15.665], [3.317, 3.724, 15.824], [6.852, 1.109, 23.832], [4.761, 6.544, 13.429], [3.674, 5.029, 20.158], [1.389, 5.92, 19.43], [6.26, 7.72, 14.585], [6.05, 2.1, 17.0], [9.704, 8.169, 15.61], [6.798, 9.595, 14.051], [9.789, 5.26, 14.864], [5.661, 6.316, 17.945], [3.415, 6.365, 15.942], [1.382, 1.918, 19.902], [3.419, 5.961, 12.404], [3.407, 2.514, 19.927], [1.442, 3.068, 12.43], [4.027, 1.073, 17.229], [1.351, 0.48, 18.393], [4.87, 8.628, 16.028], [6.773, 6.1, 15.9], [3.37, 2.214, 13.283], [3.204, 10.343, 12.575], [5.415, 1.213, 15.11], [9.168, 2.604, 15.381], [4.919, 3.393, 19.918], [2.161, 7.322, 12.256]]}, "structure_after_r2SCAN": {"cell_angstrom": [10.5, 10.5, 29.0], "elements": "O O O O O O Si Si O Si Si O Si Si O O O Si O O O O O Si O Si O O O O O O Si O O Si Si Si O Si O O O O Si O O O Si O O Si Si Si O Si O O O Si O Si O O O Si O O O Si O O O Hf O Hf O O Hf O O O O O Hf Hf O O O O O O Hf O Hf O O O O Hf O O O O O O Hf Hf Hf Hf O O Hf O O O Hf Hf O O O Hf O O O Hf Hf Hf O Hf O O O Hf Hf O O Hf O O O O O Hf In In In O O O O In Ti O In O O O O O In O O Ti O", "tags": "010010110101110000001111100001100101110110010101000011100010001111111111211221122212122212112112111122211112121122222122212122222121121112112111111111111111111111111", "positions_angstrom": [[6.141, 8.973, 7.412], [9.937, 0.375, 13.752], [9.391, 1.949, 9.172], [10.166, 5.298, 6.366], [0.838, 7.718, 10.015], [6.963, 2.756, 8.525], [8.343, 3.196, 9.291], [7.253, 6.542, 17.504], [1.742, 6.793, 5.594], [4.759, 8.434, 10.29], [8.683, 5.002, 6.972], [5.83, 3.466, 12.434], [7.066, 4.314, 11.807], [10.385, 10.418, 12.264], [5.403, 3.307, 6.567], [3.148, 7.397, 7.771], [1.824, 9.548, 8.095], [3.17, 6.574, 6.366], [3.683, 3.306, 8.545], [4.172, 9.455, 9.162], [4.109, 6.866, 10.399], [7.676, 1.58, 13.498], [10.216, 6.268, 12.135], [3.251, 3.295, 10.086], [6.156, 7.746, 9.737], [0.199, 6.823, 6.117], [8.494, 9.266, 6.688], [4.538, 7.1, 5.638], [6.724, 8.22, 5.117], [4.177, 2.068, 10.687], [9.999, 2.789, 12.738], [7.877, 6.436, 6.751], [0.592, 8.653, 8.682], [1.697, 3.093, 10.332], [10.077, 9.801, 9.166], [9.054, 0.418, 9.643], [0.698, 7.494, 11.633], [4.797, 2.261, 12.169], [7.638, 0.006, 8.926], [9.224, 5.978, 13.411], [1.331, 0.603, 11.886], [3.407, 5.007, 6.618], [8.854, 4.558, 8.546], [1.068, 7.089, 15.166], [5.357, 8.448, 6.055], [7.946, 5.022, 12.977], [4.016, 9.436, 6.397], [9.162, 0.326, 11.253], [8.147, 7.855, 5.906], [7.968, 3.675, 6.287], [6.979, 1.038, 6.579], [7.304, 10.127, 7.4], [0.471, 0.394, 16.651], [5.538, 6.21, 9.807], [5.52, 0.826, 12.361], [4.506, 4.257, 7.534], [0.11, 7.644, 7.518], [5.345, 5.358, 8.447], [4.546, 9.039, 11.729], [3.329, 9.028, 7.846], [9.567, 7.525, 5.138], [6.842, 2.643, 6.915], [7.997, 3.418, 10.845], [9.415, 0.363, 17.051], [0.083, 8.825, 12.297], [6.441, 0.555, 13.711], [3.741, 4.542, 11.02], [0.718, 9.414, 15.953], [6.457, 5.457, 10.859], [9.24, 1.864, 13.816], [8.604, 7.376, 13.992], [8.364, 7.841, 17.268], [10.294, 3.248, 23.449], [1.696, 5.165, 15.39], [0.214, 7.347, 18.955], [10.292, 9.938, 21.923], [5.043, 8.82, 21.636], [9.788, 2.148, 19.324], [4.8, 6.677, 19.45], [5.042, 6.098, 21.437], [5.043, 3.568, 21.627], [6.79, 3.249, 23.446], [6.588, 4.538, 19.863], [8.542, 8.823, 21.631], [3.23, 1.561, 15.322], [6.792, 4.687, 21.917], [10.295, 6.054, 23.389], [10.29, 0.805, 23.4], [2.964, 10.073, 14.395], [1.542, 8.818, 21.632], [10.251, 4.704, 19.808], [5.071, 3.542, 17.71], [1.542, 7.346, 23.02], [7.178, 6.942, 19.152], [8.271, 4.175, 15.842], [8.543, 3.573, 21.634], [8.326, 5.24, 17.634], [2.197, 4.778, 13.282], [8.026, 2.83, 17.412], [4.91, 9.644, 17.398], [5.05, 0.847, 21.439], [8.542, 6.101, 21.434], [3.289, 8.494, 23.451], [7.544, 9.625, 19.634], [3.061, 10.007, 19.9], [2.86, 8.919, 17.292], [4.892, 4.854, 16.155], [1.542, 2.099, 23.025], [8.797, 8.052, 19.549], [5.042, 7.347, 23.023], [6.808, 2.094, 19.445], [1.326, 4.972, 17.315], [10.295, 4.685, 21.917], [3.293, 6.052, 23.392], [1.547, 6.096, 21.434], [10.291, 8.496, 23.448], [3.292, 9.932, 21.922], [2.706, 8.333, 15.488], [6.792, 6.055, 23.392], [6.793, 8.496, 23.449], [8.544, 0.853, 21.44], [1.694, 9.016, 19.042], [1.544, 3.566, 21.63], [6.683, 0.162, 17.416], [3.294, 3.246, 23.448], [3.293, 4.684, 21.918], [8.542, 7.351, 23.019], [5.044, 2.101, 23.022], [3.295, 0.804, 23.392], [8.306, 0.724, 18.755], [1.538, 0.846, 21.442], [5.129, 8.506, 18.892], [1.282, 1.493, 15.742], [6.793, 9.939, 21.924], [8.409, 3.767, 19.206], [10.212, 9.704, 19.796], [2.82, 7.244, 19.241], [8.543, 2.1, 23.026], [6.383, 3.731, 15.368], [3.312, 3.621, 15.557], [6.797, 0.806, 23.4], [4.831, 6.396, 13.298], [3.488, 4.899, 19.768], [1.441, 5.717, 19.159], [6.267, 7.672, 14.353], [6.135, 1.981, 16.696], [9.701, 8.059, 15.668], [6.874, 9.538, 13.84], [9.862, 5.19, 14.712], [5.54, 6.101, 17.647], [3.378, 6.252, 15.675], [1.426, 1.813, 19.554], [3.428, 5.895, 12.308], [3.461, 2.312, 19.595], [1.439, 2.975, 12.333], [4.042, 0.991, 16.983], [1.324, 0.389, 18.052], [4.872, 8.523, 15.717], [6.944, 6.202, 15.788], [3.418, 2.108, 13.114], [3.202, 10.364, 12.387], [5.433, 1.162, 14.844], [9.268, 2.607, 15.22], [5.064, 3.063, 19.543], [2.189, 7.304, 12.238]]}, "run_times": ["melt and quench of 2 cells with the learned potential PET-MAD, 64 runs (165 atoms): 2,012 to 5,506 s each on 4 vCPUs (AMD EPYC, Intel Xeon).", "r²SCAN relaxation, 127 runs (165 atoms): 102 to 1,129 s each on 16 vCPUs (AMD EPYC, Intel Xeon).", "HSE06 single point, 4 runs (165 atoms): 474 to 1,427 s each on 16 vCPUs (AMD EPYC, Intel Xeon)."]}